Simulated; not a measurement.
{"material": "amorphous SiO₂/largely crystalline HfO₂ with an oxide layer of 75% Po and 25% In", "family": "dipole layers between amorphous silica and largely crystalline hafnia", "design": {"dopant": "Po", "codopant": "In", "share": 25}, "added_cations_1e14_per_cm2": {"In": 1.81, "Po": 5.44}, "method": "Learned potentials made this structure. NEP89 quenched the two films, and PET-MAD relaxed them, and then, with every mass set to 25 u, melted the middle of the stack at 5000 K, held it at 3200 K for 4.5 ps, cooled it to 1400 K in 9 ps and then to 100 K, and relaxed it. r²SCAN at 500 eV (PAW, Γ point, dipole correction) then relaxed it for up to 12 steps, towards 0.12 eV/Å. Atoms tagged 0 stayed where the potentials put them, and those tagged 2 moved as one body. The undoped stacks' and crystalline oxides' values were calculated beforehand in the DFT code, with the same PAW files. A threshold shift is the vacuum step of a blank, which is the same stack with a layer of HfO₂, less this stack's.", "check_against_measurements": "This method missed its check: for six elements, differences between mean shifts were 0.32 V off, where 0.25 was allowed and predicting no change gives 0.44. That supports a large change's direction, and not its size. The other quantities are unchecked. No measured shift was compared for In. No measured shift was compared for Po.", "limits": "There is no silicon channel, gate metal or fixed charge, and the layer was put at the interface by hand. The potentials have no explicit long-range electrostatics. PET-MAD's energies favour large dipoles more than r²SCAN's do, so it probably exaggerates differences between layers. The slab's free faces can set its gap. The melt's height is fixed by an assumed volume for each oxide, which the added thickness mostly repeats.", "note": "This is one small glass. Its step scatters from glass to glass by 0.6 to 1.2 V, depending on the layer, so only the mean of many is a prediction. A state's shares are as the DFT code divides it among the atoms, and another division would give other shares.", "zero_of_the_shifts": "The blank only adds HfO₂ to HfO₂, which should shift nothing, yet its vacuum step lies 0.26 ± 0.05 V from that of the stack with no layer, for an unknown cause. So the zero of these shifts is unsure by about that much, and those from the blank were mostly more negative than the measured ones.", "threshold_shift_of_all_cells_V": {"mean": -0.716, "standard_error": 0.068, "cells": 125, "mean_from_the_stack_with_no_layer": -0.455}, "r2SCAN": {"vacuum_step_hafnia_less_silica_eV": -0.047, "slab_gap_eV": 2.576, "highest_filled_state_shares": {"O": 0.94, "Si": 0.0, "Hf": 0.06, "Po": 0.0, "In": 0.0}, "lowest_empty_state_shares": {"O": 0.48, "Si": 0.01, "Hf": 0.03, "Po": 0.48, "In": 0.0}, "threshold_shift_V": -1.628, "largest_force_left_eV_per_angstrom": 0.478, "dopants": {"In": {"effective_coordination_number": 5.15, "oxygen_bond_angstrom": 2.139, "share_of_its_oxygens_on_Si": 0.33, "share_of_its_oxygens_on_Hf": 0.33}, "Po": {"effective_coordination_number": 3.58, "oxygen_bond_angstrom": 2.057, "share_of_its_oxygens_on_Si": 0.21, "share_of_its_oxygens_on_Hf": 0.47}}, "Si_O_Si_bridges": 44, "oxygens_on_one_Si": 8, "O_O_bonds": 0}, "structure_from_the_learned_potentials": {"cell_angstrom": [10.5, 10.5, 30.0], "elements": "O O O Si O O O Si Si Si O O O O Si O O O O O O O O O O Si Si O O O Si Si O Si O O Si O O O Si Si Si O Si O O Si O O O O O O O O Si O Si O O Si Si O Si O Si Si O Si O O O Hf O O Hf O O Hf O O O Hf O O Hf Hf Hf O O Hf Hf O O O Hf Hf O O O O O O O Hf O Hf Hf Hf O O O O O O O Hf O O Hf O O Hf O Hf O O O Hf Hf O Hf O O O O O O O O Hf Hf O O O Po O O O Po O O O O Po In In O Po O O O Po O Po O", "tags": "10011101101011011000001010011010111000100000101001110010001011000011011122122111111212222111221121222212211112121222111122112111111121211222212111111111111111111111111", "positions_angstrom": [[8.626, 10.383, 12.384], [8.244, 7.063, 5.384], [1.873, 1.411, 7.203], [3.039, 2.877, 11.827], [3.483, 5.803, 12.851], [5.147, 5.67, 10.428], [1.326, 9.439, 7.472], [6.546, 6.461, 10.789], [9.7, 2.624, 9.824], [7.905, 9.722, 8.679], [6.852, 3.649, 13.014], [9.821, 8.393, 6.662], [7.56, 6.247, 12.032], [2.762, 1.348, 11.436], [4.308, 3.884, 6.592], [9.892, 4.169, 13.122], [5.801, 3.246, 10.433], [9.495, 9.501, 9.009], [7.973, 9.884, 5.468], [5.726, 4.216, 5.869], [7.394, 2.097, 5.736], [3.8, 10.243, 7.697], [7.486, 1.934, 16.908], [7.485, 3.846, 7.785], [7.451, 6.066, 9.454], [7.238, 3.66, 6.173], [0.405, 1.994, 6.952], [0.297, 2.607, 11.011], [3.378, 2.854, 19.119], [1.698, 5.361, 7.939], [4.816, 8.955, 11.736], [2.68, 9.256, 8.32], [3.249, 3.861, 10.584], [3.467, 0.617, 10.198], [8.503, 1.715, 10.388], [7.784, 0.582, 7.798], [1.443, 4.853, 6.408], [3.001, 4.612, 5.898], [1.848, 3.274, 12.868], [8.394, 4.509, 5.394], [8.338, 4.94, 8.643], [3.43, 1.327, 7.593], [1.965, 6.646, 8.878], [0.536, 7.417, 8.935], [7.72, 0.587, 11.223], [4.382, 4.26, 8.196], [9.258, 4.172, 9.704], [0.031, 8.687, 8.065], [7.431, 8.528, 7.641], [2.358, 10.011, 9.72], [4.982, 9.516, 13.244], [6.491, 1.282, 11.98], [0.649, 3.451, 6.316], [0.347, 5.81, 5.605], [7.277, 9.966, 10.131], [4.195, 2.248, 6.505], [9.213, 5.822, 5.92], [9.158, 5.789, 7.547], [9.54, 0.215, 13.729], [9.852, 1.128, 6.072], [3.377, 8.192, 11.702], [0.229, 2.94, 12.614], [8.248, 0.815, 6.245], [3.086, 7.684, 8.259], [8.273, 8.459, 6.225], [10.147, 2.132, 8.348], [2.633, 6.784, 11.889], [4.648, 4.247, 9.814], [3.798, 1.894, 9.065], [5.966, 2.814, 12.002], [2.305, 6.241, 10.388], [5.94, 7.958, 11.1], [9.201, 1.002, 22.34], [5.278, 9.838, 23.041], [8.727, 0.171, 15.104], [4.004, 2.696, 24.239], [5.477, 6.159, 22.728], [10.291, 9.756, 20.231], [9.554, 7.9, 21.905], [6.456, 2.344, 18.832], [9.371, 8.78, 17.725], [1.843, 6.584, 21.004], [2.34, 10.194, 16.814], [2.897, 7.721, 23.985], [10.063, 0.734, 17.821], [1.109, 4.372, 22.546], [5.371, 2.626, 22.698], [7.831, 0.959, 23.877], [0.44, 6.368, 22.528], [5.168, 2.923, 17.257], [9.948, 5.831, 20.453], [6.059, 9.527, 19.269], [2.657, 4.375, 23.848], [3.458, 9.676, 24.434], [8.906, 3.896, 22.008], [7.449, 6.519, 21.716], [0.039, 2.57, 22.805], [3.511, 0.831, 20.246], [6.076, 8.107, 23.53], [6.926, 5.946, 24.226], [3.863, 4.279, 22.203], [6.392, 4.344, 22.321], [6.642, 9.099, 17.248], [8.791, 9.48, 23.839], [1.203, 8.316, 23.076], [1.08, 5.783, 19.164], [0.619, 2.334, 20.874], [3.488, 7.62, 20.28], [7.949, 4.988, 20.415], [8.052, 7.58, 23.4], [4.444, 2.852, 12.668], [9.2, 2.629, 24.358], [0.043, 5.857, 17.184], [1.526, 2.705, 24.411], [1.628, 6.13, 24.289], [1.181, 0.713, 22.87], [7.426, 0.545, 18.921], [9.18, 7.908, 19.814], [10.356, 1.593, 13.469], [8.412, 3.088, 19.408], [10.288, 9.809, 22.277], [3.931, 7.749, 22.327], [2.541, 9.491, 19.955], [8.294, 10.476, 17.085], [6.215, 0.016, 24.616], [4.31, 4.37, 20.098], [5.128, 5.109, 15.464], [7.236, 7.096, 15.561], [7.534, 8.774, 20.288], [3.297, 1.644, 17.354], [10.239, 2.215, 19.217], [1.875, 1.079, 18.863], [7.963, 4.272, 23.724], [7.95, 4.336, 15.627], [6.494, 0.898, 22.312], [8.154, 6.419, 18.775], [1.22, 7.035, 12.649], [6.725, 2.711, 24.207], [9.356, 6.005, 23.736], [3.881, 0.9, 22.363], [4.082, 5.987, 24.247], [1.031, 9.735, 18.448], [2.756, 1.095, 24.009], [0.896, 7.693, 18.804], [4.688, 8.115, 18.687], [4.755, 0.667, 18.657], [0.472, 4.087, 16.192], [4.891, 9.69, 20.89], [5.237, 2.374, 20.622], [2.275, 2.939, 16.163], [9.865, 7.794, 12.649], [4.956, 6.241, 20.735], [4.704, 10.216, 10.675], [9.442, 6.781, 14.294], [4.204, 8.07, 15.588], [6.383, 3.024, 15.544], [8.118, 5.165, 13.697], [8.875, 6.938, 16.736], [3.085, 5.674, 19.035], [5.61, 7.239, 16.803], [1.848, 5.49, 15.441], [6.22, 4.367, 19.376], [4.416, 0.86, 15.658], [3.465, 9.805, 14.834], [0.084, 9.436, 13.68], [3.413, 4.549, 14.532], [0.637, 3.759, 18.297]]}, "structure_after_r2SCAN": {"cell_angstrom": [10.5, 10.5, 30.0], "elements": "O O O Si O O O Si Si Si O O O O Si O O O O O O O O O O Si Si O O O Si Si O Si O O Si O O O Si Si Si O Si O O Si O O O O O O O O Si O Si O O Si Si O Si O Si Si O Si O O O Hf O O Hf O O Hf O O O Hf O O Hf Hf Hf O O Hf Hf O O O Hf Hf O O O O O O O Hf O Hf Hf Hf O O O O O O O Hf O O Hf O O Hf O Hf O O O Hf Hf O Hf O O O O O O O O Hf Hf O O O Po O O O Po O O O O Po In In O Po O O O Po O Po O", "tags": "10011101101011011000001010011010111000100000101001110010001011000011011122122111111212222111221121222212211112121222111122112111111121211222212111111111111111111111111", "positions_angstrom": [[8.783, 10.372, 12.249], [8.244, 7.063, 5.384], [1.873, 1.411, 7.203], [3.031, 2.858, 11.808], [3.754, 5.82, 12.755], [5.201, 5.625, 10.408], [1.326, 9.439, 7.472], [6.579, 6.47, 10.738], [9.73, 2.659, 9.812], [7.905, 9.722, 8.679], [6.736, 3.844, 12.906], [9.821, 8.393, 6.662], [7.594, 6.348, 11.985], [2.695, 1.343, 11.402], [4.308, 3.884, 6.592], [9.854, 4.194, 13.061], [5.809, 3.178, 10.363], [9.495, 9.501, 9.009], [7.973, 9.884, 5.468], [5.726, 4.216, 5.869], [7.394, 2.097, 5.736], [3.8, 10.243, 7.697], [7.77, 1.716, 16.631], [7.485, 3.846, 7.785], [7.468, 6.067, 9.414], [7.238, 3.66, 6.173], [0.405, 1.994, 6.952], [0.336, 2.648, 10.979], [3.716, 2.804, 18.791], [1.698, 5.361, 7.939], [4.941, 8.972, 11.622], [2.68, 9.256, 8.32], [3.275, 3.857, 10.58], [3.456, 0.625, 10.19], [8.519, 1.772, 10.356], [7.784, 0.582, 7.798], [1.443, 4.853, 6.408], [3.001, 4.612, 5.898], [1.872, 3.34, 12.841], [8.394, 4.509, 5.394], [8.338, 4.94, 8.643], [3.43, 1.327, 7.593], [1.965, 6.646, 8.878], [0.536, 7.417, 8.935], [7.798, 0.619, 11.205], [4.382, 4.26, 8.196], [9.291, 4.205, 9.689], [0.031, 8.687, 8.065], [7.431, 8.528, 7.641], [2.366, 9.994, 9.726], [5.277, 9.466, 13.104], [6.65, 1.353, 12.058], [0.649, 3.451, 6.316], [0.347, 5.81, 5.605], [7.283, 10.025, 10.122], [4.195, 2.248, 6.505], [9.213, 5.822, 5.92], [9.158, 5.789, 7.547], [9.746, 0.153, 13.555], [9.852, 1.128, 6.072], [3.484, 8.227, 11.658], [0.252, 2.996, 12.579], [8.248, 0.815, 6.245], [3.086, 7.684, 8.259], [8.273, 8.459, 6.225], [10.147, 2.132, 8.348], [2.828, 6.772, 11.85], [4.669, 4.221, 9.8], [3.798, 1.894, 9.065], [5.988, 2.831, 11.947], [2.364, 6.251, 10.372], [5.968, 7.974, 10.855], [9.484, 0.972, 22.013], [5.561, 9.808, 22.714], [8.961, -0.039, 14.922], [4.287, 2.666, 23.912], [5.76, 6.129, 22.402], [10.563, 9.577, 19.916], [9.831, 7.858, 21.621], [6.771, 2.296, 18.553], [9.802, 8.66, 17.59], [2.09, 6.559, 20.631], [2.647, 10.185, 16.528], [3.18, 7.692, 23.658], [10.374, 0.667, 17.55], [1.392, 4.342, 22.219], [5.654, 2.596, 22.371], [8.114, 0.929, 23.55], [0.722, 6.338, 22.201], [5.498, 2.866, 16.891], [10.207, 5.848, 19.999], [6.287, 9.502, 18.961], [2.94, 4.345, 23.521], [3.741, 9.646, 24.107], [9.21, 3.87, 21.671], [7.779, 6.466, 21.34], [0.322, 2.54, 22.478], [3.801, 0.833, 19.95], [6.359, 8.077, 23.203], [7.209, 5.916, 23.899], [4.146, 4.249, 21.876], [6.674, 4.314, 21.994], [7.115, 8.875, 17.062], [9.074, 9.45, 23.512], [1.486, 8.287, 22.749], [1.43, 5.82, 18.776], [0.935, 2.28, 20.551], [3.709, 7.634, 19.939], [8.264, 4.912, 20.074], [8.335, 7.551, 23.073], [4.461, 2.724, 12.593], [9.483, 2.599, 24.031], [0.201, 5.838, 16.933], [1.809, 2.675, 24.084], [1.91, 6.1, 23.962], [1.464, 0.683, 22.543], [7.719, 0.472, 18.692], [9.24, 7.868, 19.632], [10.445, 1.608, 13.406], [8.745, 3.031, 19.044], [10.571, 9.779, 21.95], [4.214, 7.719, 22.0], [2.766, 9.534, 19.784], [8.638, 10.342, 16.924], [6.498, -0.014, 24.289], [4.62, 4.345, 19.801], [5.281, 5.237, 15.38], [7.432, 6.812, 15.29], [7.676, 8.786, 20.159], [3.566, 1.64, 17.059], [10.616, 2.196, 18.874], [2.161, 1.056, 18.544], [8.246, 4.242, 23.397], [8.103, 4.084, 15.44], [6.777, 0.868, 21.985], [8.243, 6.449, 18.463], [1.457, 6.945, 12.704], [7.008, 2.681, 23.88], [9.639, 5.975, 23.409], [4.164, 0.87, 22.036], [4.365, 5.957, 23.92], [1.366, 9.642, 18.211], [3.039, 1.065, 23.682], [1.81, 7.664, 18.257], [4.901, 8.123, 18.356], [5.048, 0.618, 18.329], [0.729, 4.127, 15.919], [5.122, 9.678, 20.562], [5.554, 2.33, 20.291], [2.53, 2.918, 15.867], [10.151, 7.711, 12.545], [5.215, 6.227, 20.383], [4.739, 10.292, 10.644], [9.689, 6.817, 14.203], [4.586, 8.024, 15.454], [6.717, 2.68, 15.249], [8.046, 5.33, 13.724], [9.07, 6.994, 16.515], [3.4, 5.521, 18.684], [5.866, 7.007, 16.668], [2.16, 5.51, 15.331], [6.529, 4.307, 19.045], [4.721, 0.796, 15.385], [3.757, 9.691, 14.709], [0.341, 9.433, 13.394], [3.698, 4.56, 14.434], [0.99, 3.76, 17.966]]}, "run_times": ["melt and quench of 2 cells with the learned potential PET-MAD, 64 runs (167 atoms): 2,156 to 4,934 s each on 4 vCPUs (AMD EPYC, Intel Xeon).", "r²SCAN relaxation, 125 runs (167 atoms): 555 to 2,486 s each on 16 vCPUs (AMD EPYC, Intel Xeon).", "HSE06 single point, 4 runs (167 atoms): 668 to 1,699 s each on 16 vCPUs (AMD EPYC, Intel Xeon)."]}